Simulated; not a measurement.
{"formula": "ZrRh6Si4", "space_group": "P-6m2", "property": "electric field gradients and quadrupole couplings", "method": {"name": "r²SCAN", "program": "dft", "known_error": "In our tests on 74 crystals, 83 quadrupole couplings of various elements lay typically 10% from the measured ones, and within 25% four times in five, though small ones can be far off."}, "notes": ["The gradients are for atoms at rest. Vzz is the tensor's principal value of largest size. A coupling is the size of eQVzz/h, for the isotope's tabulated quadrupole moment Q (Stone, IAEA, INDC(NDS)-0833, 2021). A site's number counts its element's sites in the structure's order."], "caution": "Some of these results are doubtful; see the notes after them.", "structure": {"cell": {"a": 6.932, "c": 3.716}, "sites": [["Zr", "1a", 0, 0, 0], ["Rh", "3j", 0.5325, 0.4675, 0], ["Rh", "3k", 0.1954, 0.8046, 0.5], ["Si", "1c", "1/3", "2/3", 0], ["Si", "3k", 0.8018, 0.1982, 0.5]], "relaxed_in": "r²SCAN", "starting_structure": "a calculated one, made by putting other elements into a structure from the Materials Project or the Crystallography Open Database and relaxing it with the learned potential PET-OMat"}, "values": {"sites": {"Zr": {"Vzz_1e21_V_per_m2": -4.92, "asymmetry": 0.0, "Vzz_axis": "along c", "isotope": "91Zr", "quadrupole_coupling_size_MHz": 20.9, "highest_NQR_line_MHz": 6.28}, "Rh1": {"Vzz_1e21_V_per_m2": 5.89, "asymmetry": 0.65}, "Rh2": {"Vzz_1e21_V_per_m2": -5.41, "asymmetry": 0.44}, "Si1": {"Vzz_1e21_V_per_m2": 0.67, "asymmetry": 0.0}, "Si2": {"Vzz_1e21_V_per_m2": 3.41, "asymmetry": 0.55}}}, "ground_state": {"method": "r²SCAN", "program": "dft", "energy_above_hull_meV_per_atom": 0, "magnetic_order": "none"}, "notes_on_the_results": {"notes": ["At Rh1, Rh2, Si1 and Si2, a coarser mesh of k-points may change the gradient by up to a quarter, or by 0.04 × 10²¹ V/m² where it is small."]}, "run_times": {"this_property": ["r²SCAN single point with electric field gradients, 2 runs (11 atoms): 23 s (637 k-points) and 37 s (1,377 k-points) on 4 vCPUs (AMD EPYC)."]}}